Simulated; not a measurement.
{"formula": "La2Ni4CuSb3", "space_group": "P-4m2", "property": "plasma frequency and Fermi velocity", "method": {"name": "r²SCAN", "program": "The DFT code and BoltzTraP2 26.3.1", "known_error": "In our tests on 28 metals, its plasma frequencies missed the measured ones by 13% in the median and were mostly too high, most of all in the magnets Fe and FeSn, at 1.7 and 2.6 times the measured."}, "notes": ["BoltzTraP2 interpolated the bands from 660 irreducible k-points. The sums over the Fermi surface are at 300 K, without spin–orbit coupling. The plasma frequency is Drude's, unscreened. All electrons are taken to have one mean free path λ, which isn't calculated. Correlations that make electrons heavier are left out."], "values": {"plasma_frequency_eV": 3.16, "rms_fermi_velocity_1e5_m_per_s": 4.06, "resistivity_times_mean_free_path_1e-16_ohm_m2": 21.5, "lowest_plasma_frequency_eV": 1.86, "highest_plasma_frequency_eV": 3.64, "resistivity_times_mean_free_path_along_best_axis_1e-16_ohm_m2": 16.4, "resistivity_times_mean_free_path_along_worst_axis_1e-16_ohm_m2": 57.2}, "structure": {"cell": {"a": 4.381, "c": 9.965}, "sites": [["La", "2g", 0, 0.5, 0.2482], ["Ni", "1a", 0, 0, 0], ["Ni", "1b", 0.5, 0.5, 0], ["Ni", "2g", 0, 0.5, 0.6169], ["Cu", "1c", 0.5, 0.5, 0.5], ["Sb", "1d", 0, 0, 0.5], ["Sb", "2g", 0, 0.5, 0.8694]], "relaxed_in": "r²SCAN", "starting_structure": "a calculated one from the Alexandria database"}, "ground_state": {"method": "r²SCAN", "program": "dft", "energy_above_hull_meV_per_atom": 17, "magnetic_order": "none"}, "notes_on_the_results": {"notes": ["The plasma frequency is 3.64 eV in the ab plane and 1.86 along c, with a root mean square of 3.16. On their own k-mesh, these sums have 0.44 states per eV and atom at the Fermi level.", "The resistivity times λ is 16.4 × 10⁻¹⁶ Ω m² in the ab plane and 57.2 along c, with a harmonic mean of 21.5."]}, "run_times": {"this_property": ["r²SCAN single point with band energies (10 atoms, 256 k-points, bands at 50 k-points): 38 s on 4 vCPUs (AMD EPYC).", "r²SCAN single point with band energies, 6 runs (10 atoms, 256 k-points): from 17 s (bands at 126 k-points) to 38 s (bands at 660 k-points) on 16 vCPUs (AMD EPYC), summing to 3.1 min.", "BoltzTraP2, band interpolation and Boltzmann transport, 4 runs (10 atoms): from 3 s (6 bands, 50 irreducible k-points) to 6 s (7 bands, 660 irreducible k-points) on 4 vCPUs (AMD EPYC), summing to 16 s.", "Together these used 53 vCPU-minutes."]}}